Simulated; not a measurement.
{"formula": "CaRuIrP2", "space_group": "P3_221", "property": "electric field gradients and quadrupole couplings", "method": {"name": "r²SCAN", "program": "dft", "known_error": "These runs use's own PAW data, which differ from the ground state's."}, "notes": ["The gradients are for atoms at rest. Vzz is the tensor's principal value of largest size. A coupling is the size of eQVzz/h, for the isotope's tabulated quadrupole moment Q (Stone, IAEA, INDC(NDS)-0833, 2021).", "Spin–orbit coupling is left out, which can move the gradients at and beside Ir. In our tests it moved some heavy elements' by next to nothing, and Bi's in Bi₂Se₃ by over half."], "caution": "Some of these results are doubtful; see the notes after them.", "structure": {"cell": {"a": 6.608, "c": 6.989}, "sites": [["Ca", "3a", 0.396, 0, "2/3"], ["Ru", "3a", 0.8577, 0, "2/3"], ["Ir", "3b", 0.475, 0, "1/6"], ["P", "6c", 0.1079, 0.7756, 0.0401]], "relaxed_in": "r²SCAN", "starting_structure": "a calculated one, made by putting other elements into a structure from the Materials Project or the Crystallography Open Database and relaxing it with the learned potential PET-OMat"}, "values": {"sites": {"Ca": {"Vzz_1e21_V_per_m2": -2.34, "asymmetry": 0.39, "isotope": "43Ca", "quadrupole_coupling_size_MHz": 2.31, "highest_NQR_line_MHz": 0.488}, "Ru": {"Vzz_1e21_V_per_m2": 8.1, "asymmetry": 0.19, "isotope": "101Ru", "quadrupole_coupling_size_MHz": 90.0, "highest_NQR_line_MHz": 26.8}, "Ir": {"Vzz_1e21_V_per_m2": 7.11, "asymmetry": 0.12, "Vzz_axis": "at 65° to its shortest bond (to P)", "isotope": "191Ir", "quadrupole_coupling_size_MHz": 140, "highest_NQR_line_MHz": 70.4}, "P": {"Vzz_1e21_V_per_m2": -3.7, "asymmetry": 0.9}}}, "ground_state": {"method": "r²SCAN", "program": "dft", "energy_above_hull_meV_per_atom": 43, "magnetic_order": "none"}, "notes_on_the_results": {"notes": ["Among the atoms of Ir, Vzz lies along 3 different directions.", "By Löwdin's projections in the DFT code, Ir's d orbitals hold 8.08 electrons, and dxy + dx²−y² − (dxz + dyz)/2 − dz² is −0.18, with z along the axis of Vzz. These counts move charge from anions to cations, so they compare only between sites with like neighbours, and to about 0.03 electron. A positive imbalance makes Vzz more positive, but uneven p orbitals, which aren't counted, often outweigh it.", "The gradient at Ir is less sure than the known error says.", "At Ca, Ru and P, a coarser mesh of k-points may change the gradient by up to a quarter, or by 0.04 × 10²¹ V/m² where it is small.", "Where the asymmetry is near 1, Vzz's sign and axis say little."]}, "run_times": {"this_property": ["r²SCAN single point with electric field gradients (15 atoms, 900 k-points): 1.7 min on 4 vCPUs (Intel Xeon).", "r²SCAN single point with electric field gradients on a coarser k-mesh as a check (15 atoms, 448 k-points): 78 s on 4 vCPUs (Intel Xeon).", "r²SCAN single point (15 atoms, 448 k-points): 18 s on 16 vCPUs (AMD EPYC).", "Together these used 17 vCPU-minutes."]}}